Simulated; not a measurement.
{"formula": "Mn2Pd3Pt2", "space_group": "C2/m", "property": "Bader charges", "method": {"name": "r²SCAN, with Bader's analysis of the density", "program": "our DFT code", "known_error": "In our tests on over 100 crystals, our DFT code's and VASP's mean charges of an element differed by 0.01 e in the median, and by about 0.3 e at most, in perchlorates, where our DFT code's match a calculation with all the electrons."}, "notes": ["A Bader charge is not an oxidation state: in a salt it's usually smaller, and in an alloy it also counts how the atoms share the space.", "Our own script averages the atoms' charges, and gives any maximum of the density on a bond between two like atoms of a non-metal or metalloid to those atoms.", "Electrons between the atoms, as in an electride, count as an atom's unless the density has a maximum there.", "The values leave out spin–orbit coupling.", "The remaining notes are on the crystal's structure and ground state.", "A non-collinear magnetic order, of which none was calculated, may be lower.", "r²SCAN can give a metal moments that are too large, or that the real one lacks, and can choose the wrong order."], "values": {"mean_charges_e": {"Mn": 1.0, "Pd": -0.25, "Pt": -0.63}, "mean_basin_volumes_Å3": {"Mn": 10.4, "Pd": 15.7, "Pt": 18.2}}, "structure": {"cell": {"a": 8.802, "b": 3.854, "c": 6.232, "beta": 98.61}, "sites": [["Mn", "4i", 0.4263, 0, 0.2842], ["Pd", "2a", 0, 0, 0], ["Pd", "4i", 0.2834, 0, 0.8551], ["Pt", "4i", 0.1377, 0, 0.4259]], "relaxed_in": "r²SCAN", "starting_structure": "a calculated one from the Alexandria database"}, "ground_state": {"method": "r²SCAN", "program": "our DFT code", "energy_above_hull_meV_per_atom": 41, "magnetic_order": "antiferromagnetic"}, "run_times": {"this_property": ["Our DFT code, r²SCAN single point with Bader charges (14 atoms, 432 k-points, spin-polarised): 46 s on 16 vCPUs (AMD EPYC)."]}}